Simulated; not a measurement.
{"formula": "AgInTeSe", "space_group": "Cc", "property": "piezoelectric response", "method": {"name": "r²SCAN+rVV10, from the Berry phases and stresses of strained cells, the Born charges and the vibrations at Γ, at 0 K, with the response to a field in r²SCAN", "program": "dft", "known_error": "In our tests of r²SCAN on three crystals like wurtzite, d₃₃ was 2 to 20% from the measured one, and a soft crystal's coefficients, or those whose electrons' and atoms' parts largely cancel, can be much further off."}, "notes": ["The coefficients are the independent ones of one domain, in Voigt's notation, with x along a and y in the plane of a and b. e is for a held strain, and d for a free crystal.", "The values leave out spin–orbit coupling.", "The remaining notes are on the crystal's structure and ground state.", "r²SCAN+rVV10 puts Cu's and Ag's filled d levels too high, so such a compound's gap is typically 0.6 to 1.1 eV too narrow, and can close.", "With spin–orbit coupling a gap in r²SCAN+rVV10 is usually too narrow, so it needn't be nearer the real one than the gap without."], "caution": "Some of these results are doubtful; see the notes after them.", "structure": {"cell": {"a": 8.888, "b": 8.899, "c": 7.527, "beta": 125.23}, "sites": [["Ag", "4a", 0, 0.1396, 0], ["In", "4a", 0.0198, 0.383, 0.4984], ["Te", "4a", 0.135, 0.1214, 0.7482], ["Se", "4a", 0.1362, 0.3796, 0.2495]], "relaxed_in": "r²SCAN+rVV10", "starting_structure": "a calculated one from the Open Quantum Materials Database"}, "values": {"largest_longitudinal_e_C_per_m2": 0.2, "largest_longitudinal_d_pC_per_N": 5.2, "largest_shear_d_pC_per_N": 10.8, "size_of_hydrostatic_d_pC_per_N": 0.6, "largest_longitudinal_g_mV_m_per_N": 48.7, "largest_thickness_coupling_k2_percent": 0.5, "largest_shear_thickness_coupling_k2_percent": 2.0, "largest_clamped_film_e31f_C_per_m2": 0.23, "largest_harvesting_figure_GPa": 0.5, "e_C_per_m2": {"e11": -0.01, "e12": 0.06, "e13": 0.04, "e15": -0.19, "e24": 0.19, "e26": 0.02, "e31": -0.08, "e32": 0.11, "e33": 0.01, "e35": 0.04}, "d_pC_per_N": {"d11": -1.2, "d12": 1.2, "d13": 0.5, "d15": -10.3, "d24": 10.2, "d26": 3.5, "d31": -2.4, "d32": 2.6, "d33": 0.0, "d35": 1.6}, "elastic_constants_GPa": {"C11": 68.8, "C12": 32.9, "C13": 43.5, "C22": 70.5, "C23": 44.4, "C33": 58.6, "C44": 19.0, "C55": 18.8, "C66": 8.0, "C15": -1.1, "C25": 1.0, "C35": -0.6, "C46": -0.8}}, "ground_state": {"method": "r²SCAN+rVV10", "program": "dft", "energy_above_hull_meV_per_atom": 7, "magnetic_order": "none"}, "notes_on_the_results": {"notes": ["The longitudinal e is largest in size along (x, y, z) = (−0.79, 0.00, 0.62), at −0.20 C/m². Of that, +0.68 comes from the electrons with the atoms held, and −0.88 from the atoms' shifts.", "A plate's most nearly longitudinal thickness vibration has a coupling k² of up to 0.5%, with the plate's normal along (x, y, z) = (−0.79, 0.00, 0.61). Along it, the static permittivity with the cell held is 11.9, and the stiffness against stretching is 75 GPa. A shear thickness vibration's k² is up to 2.0%, with the normal along (x, y, z) = (−1.00, 0.00, 0.08). Its motion is along (x, y, z) = (0.12, 0.00, 0.99), with an e of 0.19 C/m² in size and a stiffness at zero field of 18.5 GPa. The static permittivity along that normal is 11.6.", "In a film that its substrate holds in the plane, the transverse coefficient e₃₁,f, which is the charge on its faces for a stretch in the plane, is up to 0.23 C/m² in size, with the film's normal along (x, y, z) = (−0.75, 0.00, 0.66). With that normal, e₃₁,f is +0.23 C/m² for a stretch along (x, y, z) = (0.66, 0.00, 0.75), against +0.14 for one across that. Of the +0.23, −0.58 comes from the electrons with the atoms held, and +0.81 from the atoms' shifts. The harvesting figure e₃₁,f²/ε is up to 0.5 GPa, with the normal along (x, y, z) = (−0.75, 0.00, 0.66), where the film's relative permittivity is 12.0.", "In size, the largest longitudinal d is 5.2 pC/N, along (x, y, z) = (0.13, 0.82, 0.56). The largest voltage coefficient g of a plate with electrodes on its faces, which is d over the free crystal's permittivity, both along its normal, is 48.7 mV m/N, along (x, y, z) = (0.13, 0.82, 0.55). The largest shear coefficient of any cut is 10.8 pC/N in size, with the field along b, and the shear in a plane that contains the field. The hydrostatic coefficient, which is the polarisation that an equal pressure on all sides gives, is 0.6 pC/N in size.", "The electrons' and the atoms' parts largely cancel, so e and the figures that follow from it are rough."]}, "run_times": {"this_property": ["r²SCAN+rVV10 finite-difference Γ-point phonons with their ground state (8 atoms, 180 k-points): 3.7 min on 16 vCPUs (AMD EPYC).", "r²SCAN DFPT permittivity and Born charges with their ground state (8 atoms, 180 k-points, further k-points of its own for the field's response): 4.6 min on 16 vCPUs (AMD EPYC).", "r²SCAN+rVV10 single point with Berry-phase polarisation, 9 runs (8 atoms, 294 k-points): 62 s to 3.1 min each on 16 vCPUs (AMD EPYC), summing to 14 min.", "Together these used 6.0 vCPU-hours."]}}